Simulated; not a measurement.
{"material": "amorphous Hf₅₉Al₃₄Ti₇ oxide", "family": "amorphous high-κ oxides", "design": {"base": "Hf", "second": "Al", "second_percent": 34, "third": "Ti", "third_percent": 7, "fourth": null, "fourth_percent": 0, "nitrogen": 0}, "nominal_atomic_percent": {"Al": 12.01, "Hf": 20.85, "O": 64.66, "Ti": 2.47}, "method": "One cell of this glass, which learned potentials quenched from the melt and DFT then relaxed. One cell's values scatter about the glass's. Springs kept the hot anions from pairing. So fast a quench leaves more disorder than a real glass has, and the composition may really crystallise or unmix. VASP then calculated the cells in r²SCAN+rVV10 at one k-point, without spin. A cell counts as relaxed if no force is over 0.15 eV/Å. A learned potential proposes how the ions follow a strain or a field, and directions in which it slides are pinned. That can leave one cell's modulus a fifth too high. The moduli are Voigt's averages, an upper bound. Neighbours are counted within 1.32 times the cation's usual distance to its three nearest anions, and their means are over the cations. The mean bond length averages each kind of bond's median. The formation energy is from the elements' crystals and molecules, whose runs had their own cutoff and k-meshes, with no correction. The electrons' responses are plain r²SCAN's. The spectrum is of independent electrons on a finer mesh, with the empty bands raised by HSE06's shift. Tauc's line is fitted where α is 30,000 to 200,000 per cm, and no gap is given where it ends well below the cells' lowest transitions. The index is at 633 nm, from ε∞ in a finite field, with that spectrum's dispersion.", "check_against_measurements": {"summary": "Against measurements on dense films and bulk glasses of oxides and oxynitrides, this method's mean error, and its root-mean-square error in a change, were: density 1% low and 5% (45 cases); Young's modulus 18% low and 21% (29 cases); index 1% high and 3% (34 cases); dielectric constant κ 3% low and 37% (76 cases); Tauc gap 13% low and 23% (31 cases, and 1 with no value). Over amorphous materials of all sorts, they were 1% high and 2% for 50 bond lengths, and 1% high and 13% for 53 coordination numbers. No formation energy or thermal conductivity was compared.", "properties": {"density": {"bar": "met", "least_change_taken_as_resolved": "12%"}, "Young's modulus": {"bar": "missed, with an error in a change of 21% (23% among films), against a bar of 11% and 64% for predicting no change", "least_change_taken_as_resolved": "26%"}, "refractive index": {"bar": "missed, with an error in a change of 4.1% among films, against a bar of 3.5% and 19% for predicting no change", "least_change_taken_as_resolved": "7%"}, "dielectric constant κ": {"bar": "missed, with an error in a change of 37% (45% among films), against a bar of 15% and 90% for predicting no change", "least_change_taken_as_resolved": "57%"}, "Tauc gap": {"bar": "missed, with an error in a change of 23%, against a bar of 9% and 39% for predicting no change", "least_change_taken_as_resolved": "26%"}, "mean bond length": {"bar": "missed, with an error in a change of 2.7% among films, against a bar of 2% and 22% for predicting no change", "least_change_taken_as_resolved": "4%"}, "mean coordination number": {"bar": "missed, with an error in a change of 13% (15% among films), against a bar of 10% and 69% for predicting no change", "least_change_taken_as_resolved": "17%"}}}, "atoms_in_the_cell": {"Al": 12, "Hf": 21, "O": 64, "Ti": 2}, "density_g_per_cm3": 7.585, "youngs_modulus_gpa": 157.932, "mean_coordination": 5.971, "mean_bond_length_angstrom": 2.027, "formation_energy_ev_per_atom": -3.559, "static_dielectric_constant": 17.263, "refractive_index": 2.009, "tauc_gap_ev": 4.927, "bulk_modulus_gpa": 147.572, "shear_modulus_gpa": 59.749, "electronic_dielectric_constant": 3.929, "hse06_gap_between_levels_at_gamma_ev": 4.905, "failures": [], "structure_from_the_learned_potential": {"cubic_cell_side_angstrom": 10.456, "positions_angstrom": {"Al": [[3.678, 2.015, 3.983], [4.816, 7.512, 4.584], [5.932, 0.296, 3.998], [6.236, 0.56, 8.29], [2.607, 7.903, 6.667], [2.948, 10.025, 5.156], [1.861, 6.405, 3.353], [7.769, 8.757, 4.804], [9.256, 5.365, 9.257], [6.611, 8.082, 8.016], [2.011, 3.329, 2.401], [0.619, 8.674, 4.593]], "Hf": [[3.916, 6.333, 1.414], [9.422, 4.479, 4.082], [1.428, 9.468, 1.715], [1.346, 7.134, 9.959], [6.893, 4.859, 0.93], [9.245, 9.856, 10.042], [7.518, 2.058, 5.755], [1.632, 0.032, 7.959], [9.389, 6.95, 1.915], [0.955, 5.448, 6.636], [8.971, 2.593, 8.554], [0.989, 2.416, 5.673], [4.049, 2.02, 0.461], [3.958, 9.289, 9.913], [4.179, 5.497, 8.646], [7.105, 5.464, 6.667], [4.046, 2.726, 7.14], [1.627, 3.302, 9.209], [9.356, 8.066, 7.292], [5.524, 4.242, 4.104], [6.626, 8.526, 1.926]], "O": [[9.352, 5.738, 5.785], [5.665, 6.042, 5.136], [0.056, 8.48, 2.908], [10.271, 9.678, 8.279], [3.877, 8.539, 5.627], [1.463, 7.064, 5.08], [8.45, 1.354, 10.145], [6.047, 0.21, 2.248], [3.638, 7.014, 3.401], [10.325, 2.935, 10.137], [2.563, 1.082, 6.256], [10.177, 5.98, 0.131], [2.145, 5.229, 9.574], [1.85, 9.241, 10.066], [6.119, 2.163, 4.232], [8.07, 7.876, 3.245], [8.337, 5.007, 2.403], [10.202, 8.363, 0.486], [3.045, 9.053, 8.005], [4.235, 0.432, 4.358], [5.106, 5.38, 0.028], [2.755, 1.365, 8.962], [7.342, 7.892, 6.36], [8.068, 8.778, 8.745], [1.93, 9.702, 3.728], [9.457, 2.454, 5.129], [1.922, 2.113, 3.853], [0.287, 1.803, 7.67], [0.121, 5.923, 3.15], [3.977, 3.352, 5.116], [2.074, 3.625, 7.107], [5.947, 8.761, 3.976], [7.421, 0.085, 4.968], [8.27, 1.97, 2.171], [5.534, 0.857, 9.923], [2.557, 5.004, 2.456], [7.391, 4.177, 4.889], [4.842, 8.209, 1.098], [0.601, 7.132, 7.935], [7.457, 6.906, 0.884], [1.983, 7.349, 1.538], [0.897, 4.288, 4.988], [2.174, 2.815, 0.691], [8.39, 6.355, 8.11], [3.947, 2.745, 2.437], [6.057, 2.864, 0.928], [5.796, 6.575, 8.027], [5.553, 9.382, 8.409], [1.472, 9.307, 6.144], [5.493, 5.325, 2.459], [5.273, 4.327, 7.182], [10.348, 4.42, 8.166], [7.838, 3.581, 7.222], [2.887, 6.216, 7.11], [5.526, 1.449, 6.942], [0.111, 0.455, 1.116], [3.475, 7.232, 9.808], [9.494, 8.802, 5.415], [8.057, 4.206, 9.831], [7.867, 1.052, 7.668], [3.907, 3.436, 9.119], [7.682, 9.724, 0.793], [0.16, 3.29, 2.498], [3.358, 0.157, 1.001]], "Ti": [[7.004, 1.264, 1.061], [9.861, 2.165, 1.303]]}}, "structure_relaxed_by_dft": {"cubic_cell_side_angstrom": 10.436, "positions_angstrom": {"Al": [[3.696, 2.019, 3.979], [4.798, 7.497, 4.58], [5.914, 0.292, 3.983], [6.234, 0.549, 8.266], [2.585, 7.882, 6.655], [2.939, 10.009, 5.146], [1.846, 6.408, 3.339], [7.746, 8.74, 4.789], [9.231, 5.357, 9.233], [6.601, 8.057, 8.002], [2.014, 3.323, 2.403], [0.609, 8.666, 4.582]], "Hf": [[3.9, 6.321, 1.406], [9.396, 4.462, 4.078], [1.438, 9.449, 1.707], [1.341, 7.126, 9.923], [6.878, 4.863, 0.917], [9.231, 9.839, 10.028], [7.486, 2.053, 5.735], [1.629, 0.02, 7.95], [9.378, 6.931, 1.904], [0.956, 5.43, 6.624], [8.956, 2.593, 8.53], [0.985, 2.402, 5.658], [4.06, 2.03, 0.46], [3.965, 9.267, 9.888], [4.168, 5.48, 8.629], [7.073, 5.439, 6.658], [4.026, 2.699, 7.146], [1.618, 3.282, 9.198], [9.332, 8.059, 7.273], [5.498, 4.235, 4.083], [6.606, 8.511, 1.922]], "O": [[9.333, 5.722, 5.772], [5.635, 6.024, 5.133], [0.074, 8.435, 2.897], [10.245, 9.659, 8.264], [3.861, 8.524, 5.622], [1.451, 7.052, 5.076], [8.439, 1.357, 10.127], [6.036, 0.196, 2.237], [3.619, 7.012, 3.395], [10.296, 2.942, 10.132], [2.568, 1.076, 6.248], [10.158, 5.965, 0.123], [2.132, 5.217, 9.55], [1.85, 9.238, 10.042], [6.082, 2.156, 4.208], [8.058, 7.868, 3.229], [8.315, 4.977, 2.392], [10.196, 8.344, 0.475], [3.04, 9.021, 7.993], [4.222, 0.424, 4.341], [5.093, 5.366, 0.026], [2.772, 1.371, 8.925], [7.319, 7.886, 6.344], [8.045, 8.768, 8.729], [1.91, 9.704, 3.723], [9.439, 2.442, 5.124], [1.936, 2.114, 3.847], [0.305, 1.805, 7.679], [0.117, 5.899, 3.148], [3.969, 3.344, 5.128], [2.073, 3.612, 7.096], [5.936, 8.74, 3.974], [7.403, 0.088, 4.952], [8.262, 1.953, 2.187], [5.535, 0.875, 9.889], [2.545, 4.998, 2.456], [7.365, 4.157, 4.874], [4.826, 8.192, 1.098], [0.606, 7.129, 7.908], [7.449, 6.897, 0.871], [1.977, 7.335, 1.526], [0.893, 4.269, 4.981], [2.166, 2.794, 0.7], [8.37, 6.353, 8.089], [3.954, 2.775, 2.44], [6.058, 2.862, 0.941], [5.784, 6.556, 8.019], [5.539, 9.355, 8.403], [1.462, 9.297, 6.138], [5.491, 5.353, 2.452], [5.266, 4.303, 7.19], [10.319, 4.41, 8.147], [7.81, 3.569, 7.204], [2.884, 6.2, 7.094], [5.526, 1.438, 6.915], [0.11, 0.449, 1.122], [3.466, 7.217, 9.781], [9.468, 8.801, 5.395], [8.036, 4.197, 9.801], [7.864, 1.045, 7.651], [3.898, 3.428, 9.121], [7.661, 9.705, 0.776], [0.166, 3.285, 2.51], [3.366, 0.163, 0.994]], "Ti": [[7.008, 1.255, 1.059], [9.854, 2.162, 1.316]]}}, "run_times": ["melt and quench on the learned potential PET-MAD-S 1.6 (with VASP's single points, to correct its pressure), 6 runs (99 to 102 atoms): 5,761 to 7,448 s each on 4 vCPUs (AMD EPYC).", "r²SCAN+rVV10 relaxation in VASP, 6 runs (99 to 102 atoms): 342 to 1,241 s each on 16 vCPUs (AMD EPYC).", "r²SCAN response to a field in VASP, 4 runs (99 to 102 atoms): 901 to 1,968 s each on 16 vCPUs (AMD EPYC).", "r²SCAN+rVV10 force constants in VASP, 4 runs (99 to 102 atoms): 643 to 770 s each on 16 vCPUs (AMD EPYC, Intel Xeon).", "r²SCAN+rVV10 elastic constants in VASP, 6 runs (99 to 102 atoms): 776 to 1,648 s each on 16 vCPUs (AMD EPYC, Intel Xeon).", "HSE06 levels in VASP, 4 runs (99 to 102 atoms): 132 to 260 s each on 16 vCPUs (AMD EPYC, Intel Xeon).", "r²SCAN optical spectrum in VASP, 4 runs (99 to 102 atoms): 595 to 1,193 s each on 16 vCPUs (AMD EPYC, Intel Xeon)."]}